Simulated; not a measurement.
{"formula": "Y3Ni2Sn3", "space_group": "Cmcm", "property": "plasma frequency and Fermi velocity", "method": {"name": "r²SCAN", "program": "The DFT code and BoltzTraP2 26.3.1", "known_error": "In our tests on 28 metals, its plasma frequencies missed the measured ones by 13% in the median and were mostly too high, most of all in the magnets Fe and FeSn, at 1.7 and 2.6 times the measured."}, "notes": ["BoltzTraP2 interpolated the bands from 303 irreducible k-points. The sums over the Fermi surface are at 300 K, without spin–orbit coupling. The plasma frequency is Drude's, unscreened. All electrons are taken to have one mean free path λ, which isn't calculated. Correlations that make electrons heavier are left out."], "structure": {"cell": {"a": 4.416, "b": 10.758, "c": 14.88}, "sites": [["Y", "4c", 0, 0.1416, 0.25], ["Y", "8f", 0, 0.42, 0.11], ["Ni", "8f", 0, 0.2952, 0.605], ["Sn", "4c", 0, 0.8445, 0.25], ["Sn", "8f", 0, 0.1328, 0.0373]], "relaxed_in": "r²SCAN", "starting_structure": "a calculated one from the Alexandria database"}, "values": {"plasma_frequency_eV": 2.54, "rms_fermi_velocity_1e5_m_per_s": 3.85, "resistivity_times_mean_free_path_1e-16_ohm_m2": 32.1, "lowest_plasma_frequency_eV": 2.01, "highest_plasma_frequency_eV": 3.07, "resistivity_times_mean_free_path_along_best_axis_1e-16_ohm_m2": 23.9, "resistivity_times_mean_free_path_along_worst_axis_1e-16_ohm_m2": 47.2}, "ground_state": {"method": "r²SCAN", "program": "dft", "energy_above_hull_meV_per_atom": 2, "magnetic_order": "none"}, "notes_on_the_results": {"notes": ["The plasma frequency is 3.07 eV along a, 2.43 along b and 2.01 along c, with a root mean square of 2.54. On their own k-mesh, these sums have 0.37 states per eV and atom at the Fermi level.", "The resistivity times λ is 23.9 × 10⁻¹⁶ Ω m² along a, 33.0 along b and 47.2 along c, with a harmonic mean of 32.1."]}, "run_times": {"this_property": ["r²SCAN single point with band energies, 5 runs (16 atoms, 180 k-points): from 16 s (bands at 60 k-points) to 54 s (bands at 320 k-points) on 16 vCPUs (AMD EPYC), summing to 3.1 min.", "BoltzTraP2, band interpolation and Boltzmann transport, 3 runs (16 atoms, 11 bands): from 4 s (60 irreducible k-points) to 5 s (134 irreducible k-points) on 4 vCPUs (Intel Xeon), summing to 13 s.", "Together these used 51 vCPU-minutes."]}}